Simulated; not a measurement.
{"formula": "SmPO4", "space_group": "P2_1/c", "property": "relaxed structure and ground state", "method": {"name": "r²SCAN+rVV10", "program": "our DFT code", "in_general": "The crystal is relaxed with density functional theory in our DFT code, a plane-wave PAW code, using r²SCAN+rVV10, with spin. That is r²SCAN, a meta-GGA functional, with the nonlocal rVV10 term for dispersion forces. DFT starts from a learned potential's guess (PET-MAD or PET-OMat) where that lies near the starting structure, and from the starting structure too where the guess goes far. A few collinear magnetic orders are tried wherever a moment survives, and the relaxation keeps the starting symmetry unless such an order lowers it. All this is at 0 K, for perfectly ordered crystals, without zero-point energy, spin–orbit coupling or a Hubbard U.", "caveats": ["Holding 4f in the core leaves false steps in formation energy. Beyond La's own error against measurement, our sesquioxides in plain r²SCAN are bound too weakly by 0.4 eV for each Pr, 0.25 for Nd and 0.1 for Sm, and too strongly by up to 0.1 for Tb to Er and 0.2 for Tm.", "The steps are smaller in alloys. The energy above competing phases mostly cancels these steps. A frozen 4f shell overstates the lanthanides' contraction. In our r²SCAN tests against measured cells, insulators' volumes were typically 2% too large with Pr or Nd and 1 to 2% too small with Dy to Tm, against 0.5% too large with Y, La or Lu.", "Our PAW files hold the 4f electrons of Sm in the core, as those of a trivalent ion, so its 4f moments and levels are left out unless a method treats that shell by name."]}, "notes": ["Sm is calculated as trivalent, with its 4f electrons held in the core, so their moment and levels are left out. Its PAW file is pslibrary's, regenerated by Quantum ESPRESSO 7.5's atomic code with an added f projector that was set by agreement with VASP.", "Holding 4f in the core leaves false steps in formation energy. Beyond La's own error against measurement, our sesquioxides in plain r²SCAN are bound too weakly by 0.4 eV for each Pr, 0.25 for Nd and 0.1 for Sm, and too strongly by up to 0.1 for Tb to Er and 0.2 for Tm. Gd's and Lu's, with 4f in the valence, are 0.15 and 0.2 too weak on that scale. The steps are smaller in alloys. The energy above competing phases mostly cancels these steps. A frozen 4f shell overstates the lanthanides' contraction. In our r²SCAN tests against measured cells, insulators' volumes were typically 2% too large with Pr or Nd and 1 to 2% too small with Dy to Tm, against 0.5% too large with Y, La or Lu."], "values": {"volume_Å3_per_atom": 11.73, "density_g_per_cm3": 5.79, "band_gap_eV": 6.44, "least_direct_gap_eV": 6.5, "magnetic_order_without_4f_moments": "none"}, "structure": {"cell": {"a": 6.331, "b": 6.872, "c": 8.027, "beta": 126.26}, "sites": [["Sm", "4e", 0.1818, 0.1563, 0.281], ["P", "4e", 0.3116, 0.6621, 0.1977], ["O", "4e", 0.1183, 0.6645, 0.6173], ["O", "4e", 0.1896, 0.5034, 0.2511], ["O", "4e", 0.3388, 0.6039, 0.0262], ["O", "4e", 0.4069, 0.2115, 0.1214]], "relaxed_in": "r²SCAN+rVV10", "starting_structure": "a measured one from the Crystallography Open Database", "before_relaxation": {"space_group": "P2_1/c", "cell": {"a": 6.365, "b": 6.888, "c": 8.049, "beta": 126.3}, "sites": [["Sm", "4e", 0.1834, 0.1564, 0.2815], ["P", "4e", 0.3096, 0.6618, 0.1966], ["O", "4e", 0.1186, 0.6659, 0.6178], ["O", "4e", 0.1906, 0.502, 0.2501], ["O", "4e", 0.3354, 0.6025, 0.0252], ["O", "4e", 0.4104, 0.2125, 0.1217]]}}, "measured": ["Measured at an unlisted temperature: a = 6.365 Å, b = 6.888 Å, c = 8.049 Å and β = 126.30° (Ni et al., American Mineralogist 80, 21, 1995; COD 9001651). The relaxed volume is 1.0% smaller. In the measured cell, the relaxed fractional coordinates put every atom within 0.03 Å of its measured place."], "notes_on_the_results": {"notes": ["Relaxed SmPO₄: space group P2_1/c, 24 atoms in the primitive cell, 11.73 Å³ per atom, 5.79 g/cm³", "Neighbours: Sm has 9 O at 2.39 to 2.76 Å [1 more O at 3.17 Å]. P has 4 O (1 at 1.53, 2 at 1.54 and 1 at 1.55 Å). O1 has 1 P at 1.55 Å and 3 Sm (1 at 2.47, 1 at 2.58 and 1 at 2.76 Å). O2 has 1 P at 1.54 Å and 2 Sm at 2.40 and 2.45 Å. O3 has 1 P at 1.54 Å and 2 Sm at 2.40 and 2.49 Å. O4 has 1 P at 1.53 Å and 2 Sm at 2.39 and 2.44 Å. The shortest Sm–Sm distance is 4.00 Å.", "Formation energy: −3.333 eV per atom, from rhombohedral Sm (space group R-3m), black P (space group Cmce; measured enthalpies start from red P or else from white P, which lies higher) and O₂ molecules.", "Magnetism: no moments survive from a start with parallel spins. Sm's 4f moment is left out, since its 4f electrons are held in the core.", "Band gap (r²SCAN+rVV10): 6.44 eV, indirect, from the zone-boundary point k = (0.5, 0, 0) to Γ. The least direct gap is 6.50 eV, at Γ. Here k is in the reciprocal axes of the conventional cell."]}, "run_times": {"this_calculation": ["The learned potential PET-OMat, first guess at the structure, which DFT may not use (24 atoms): 10 s on 4 vCPUs (AMD EPYC).", "Our DFT code, r²SCAN+rVV10 single point, 2 runs (24 atoms): 14 s (36 k-points, spin-polarised) and 29 s (144 k-points) on 16 vCPUs (Intel Xeon).", "Our DFT code, r²SCAN+rVV10 relaxation (24 atoms, 36 k-points, 5 steps): 16 s on 16 vCPUs (Intel Xeon).", "Our DFT code, r²SCAN+rVV10 single point with band energies, 2 runs (24 atoms, 36 k-points): 11 s (bands at 98 k-points) and 11 s (bands at 10 k-points) on 16 vCPUs.", "Together these used 22 vCPU-minutes."]}}